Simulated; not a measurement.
{"formula": "Na2CO3", "space_group": "C2/m", "property": "band gap", "method": {"name": "HSE06, without phonons or spin–orbit coupling, but for the values that name the coupling", "program": "dft"}, "notes": ["Coordinates of k are in the reciprocal axes of the conventional cell."], "structure": {"cell": {"a": 8.813, "b": 5.276, "c": 5.949, "beta": 103.11}, "sites": [["Na", "2a", 0, 0, 0], ["Na", "2c", 0, 0, 0.5], ["Na", "4i", 0.3312, 0, 0.2603], ["C", "4i", 0.3361, 0, 0.7504], ["O", "4i", 0.2125, 0, 0.8312], ["O", "8j", 0.1017, 0.2892, 0.2914]], "relaxed_in": "r²SCAN", "starting_structure": "a calculated one from the Materials Project"}, "values": {"band_gap_eV": 6.01, "gap_type": "indirect", "valence_top_at": "zone-boundary point k = (0, 0, 0.5)", "conduction_bottom_at": "Γ", "least_direct_gap_eV": 6.06, "least_direct_gap_at": "Γ", "band_gap_with_spin_orbit_eV": 6.01}, "ground_state": {"method": "r²SCAN", "program": "dft", "energy_above_hull_meV_per_atom": 0, "band_gap_eV": 4.84, "magnetic_order": "none"}, "notes_on_the_results": {"notes": ["Spin–orbit coupling doesn't change the gap in r²SCAN on this structure, and so is taken not to change HSE06's."], "on_the_method": {"known_error": "In our tests on 19 crystals other than halides to which it gave over 6 eV, HSE06 missed the measured gap, mostly an edge of absorption, by 0.65 eV on average, and was usually too narrow."}}, "run_times": {"this_property": ["HSE06 single point with band energies (12 atoms, 48 k-points, bands at 3 k-points): 13 s on 16 vCPUs (AMD EPYC).", "r²SCAN+SOC single point with band energies (12 atoms, 72 k-points, with a search for the band edges over many further k-points): 8 s on 16 vCPUs (AMD EPYC).", "Together these used 5.6 vCPU-minutes.", "Of these, the runs added for a study of the band edges with spin–orbit coupling (methods run: r²SCAN+SOC) used 2.1 vCPU-minutes.", "A calculation may also rest on runs that weren't added for it."]}}